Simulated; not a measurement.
{"formula": "FrAgNpSe3", "space_group": "Cmcm", "property": "band gap", "method": {"name": "HSE06, without phonons or spin–orbit coupling", "program": "dft", "known_error": "We have no test on such magnets, and in our tests on four magnetic dioxides of actinides HSE06 missed the measured gap by 0.3 eV on average."}, "notes": ["Whether the gap is direct is judged in the zone of the magnetic cell, which is twice as large as the crystal's primitive cell and folds its bands.", "Spin–orbit coupling, which is left out, splits a partly filled f shell, and may change this gap markedly.", "The remaining notes are on the crystal's structure and ground state.", "Nearly all the compounds of Fr from which the hull is built are copies of like elements' compounds, so a missing competing phase is likelier than usual.", "A partly filled 5f shell has several states in r²SCAN, and a calculation can end in one that is up to 0.1 eV per atom above the lowest, with another gap and another ranking of the magnetic orders.", "The ground state's moments on neptunium are the spins alone, without the orbital moments that spin–orbit coupling brings. The real moments on neptunium, and their order, may be quite different, or they may vanish.", "r²SCAN puts the filled 5f levels of neptunium too high and the empty ones too low, so the real gap may be much wider than r²SCAN's.", "r²SCAN+rVV10 can choose the wrong magnetic order, or give one to a crystal that really has none."], "caution": "The crystal's structure or ground state is in some doubt; see the notes after the results.", "values": {"band_gap_eV": 1.81, "gap_type": "indirect", "least_direct_gap_eV": 1.86, "band_gap_with_spin_orbit_eV": null}, "structure": {"cell": {"a": 4.241, "b": 15.947, "c": 10.857}, "sites": [["Fr", "4c", 0, 0.255, 0.25], ["Ag", "4c", 0, 0.5418, 0.25], ["Np", "4a", 0, 0, 0], ["Se", "4c", 0, 0.9429, 0.25], ["Se", "8f", 0, 0.3821, 0.5389]], "relaxed_in": "r²SCAN+rVV10", "starting_structure": "a guess, made by putting other elements into another crystal's structure, with its cell estimated from like compounds, by learned potentials and a fit to DFT's volumes"}, "ground_state": {"method": "r²SCAN+rVV10", "program": "dft", "energy_above_hull_meV_per_atom": 0, "band_gap_eV": 0.99, "band_gap_with_spin_orbit_eV": 0.87, "magnetic_order": "antiferromagnetic"}, "notes_on_the_results": {"notes": ["HSE06 with spin–orbit coupling isn't set up here for magnets. The change that the coupling makes in r²SCAN+rVV10 would leave a gap of 1.69 eV, but what it does to this partly filled shell there needn't hold in HSE06.", "The remaining notes are on the crystal's structure and ground state.", "The ground state's band edges weren't searched for again with spin–orbit coupling, so its gap with that may be too wide."]}, "run_times": {"this_property": ["HSE06 single point with band energies (24 atoms, 6 k-points, bands at 3 k-points, spin-polarised): 16 min on 32 vCPUs (Intel Xeon).", "PBEsol+U single point, with its SCF unconverged, 4 runs (24 atoms, 4 k-points, spin-polarised): 3.5 to 9.6 min each on 4 vCPUs (Intel Xeon), summing to 27 min.", "PBEsol+U single point, 2 runs (24 atoms, 4 k-points, spin-polarised): 4.4 to 5.8 min each on 16 vCPUs (Intel Xeon).", "PBEsol+U search for the lowest filling of the orbitals (24 atoms, 4 k-points, spin-polarised, light settings): 16 min on 4 vCPUs (Intel Xeon).", "HSE06 single point with band energies, with its SCF unconverged, 2 runs (24 atoms, 6 k-points, bands at 3 k-points, spin-polarised): 7.4 to 11 min each on 32 vCPUs (Intel Xeon).", "Together these used 24 vCPU-hours."]}}